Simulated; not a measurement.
{"formula": "Ag2CdSiSe4", "space_group": "I-42m", "property": "point defect", "of": {"defect": "Cd on Ag's site"}, "method": {"name": "r²SCAN+rVV10 supercell at one k-point, searched from several starting structures in PBEsol, corrected for its size, and set against HSE06's band edges", "program": "VASP 6.6.1, with our DFT code for the band edges and the permittivity, and pydefect 0.10.1 for the correction", "known_error": "This sort of defect wasn't checked systematically, but donors' levels deeper than 0.1 eV were 0.4 eV from measured ones on average, and anion vacancies' 0.6 eV; formation energies were 0.5 eV off for Schottky and Frenkel pairs, nearly all in halides, and a like calculation of neutral oxygen vacancies was 0.8 eV off."}, "notes": ["Charges from +1 to −1 were calculated, in a supercell of 48 atoms whose images lie 11.0 Å apart. There, at one mean-value k-point, away from Γ, VASP relaxed eleven defect structures with PBEsol, and then, with r²SCAN+rVV10, the best at each charge that the defect held. A relaxation stops, often at its first step in the second functional, once it is predicted to gain under 4 meV more in the first or 8 meV in the second, and that gain is counted. One that runs out of steps may have up to 50 meV left. The size correction (after Kumagai and Oba) uses a static permittivity of 9.1 to 10.7 by axis.", "Only the nearest neighbours are listed, so longer bonds may be left out.", "The remaining notes are on the crystal's structure and ground state.", "Another structure of this formula, one from our own calculations in space group I-4, lies 12 meV per atom below the crystal.", "r²SCAN+rVV10 puts Cu's and Ag's filled d levels too high, so such a compound's gap is typically 0.6 to 1.1 eV too narrow, and can close."], "caution": "Some of these results are doubtful; see the notes after them.", "structure": {"cell": {"a": 5.805, "c": 12.01}, "sites": [["Ag", "4d", 0, 0.5, 0.25], ["Cd", "2a", 0, 0, 0], ["Si", "2b", 0, 0, 0.5], ["Se", "8i", 0.2217, 0.2217, 0.3846]], "relaxed_in": "r²SCAN+rVV10", "starting_structure": "a calculated one, made by putting other elements into a structure from the Materials Project or the Crystallography Open Database and relaxing it with the learned potential PET-OMat"}, "values": {"host_band_gap_eV": 1.4, "stable_charges": [1, 0], "transition_levels": [{"charges": "+1/0", "above_valence_band_eV": 1.38, "below_conduction_band_eV": 0.02, "kind": "shallow donor"}], "formation_energy_with_fermi_level_at_valence_band_top_eV": {"+1": -0.43, "0": 0.95}, "formation_energy_with_fermi_level_in_mid_gap_eV": 0.27, "growth_for_these_energies": {"favours_the_defect": "most", "chemical_potentials_from_elements_at_0_K_eV": {"Cd": -1.01, "Ag": 0.0}, "in_equilibrium_with": ["the phases into which the crystal would decompose, in its place", "elemental Ag", "solid Ag₈SiSe₆ from Alexandria", "solid Cd₄SiSe₆ from the Materials Project"]}, "opposite_growth": {"chemical_potentials_from_elements_at_0_K_eV": {"Cd": -1.5, "Ag": -0.24}, "in_equilibrium_with": ["the phases into which the crystal would decompose, in its place", "elemental Se", "solid SiSe₂ (structure by analogy)", "solid Ag₈SiSe₆ from Alexandria", "solid Cd₄SiSe₆ from the Materials Project"], "adds_to_formation_energy_eV": 0.24}}, "ground_state": {"method": "r²SCAN+rVV10", "program": "our DFT code", "energy_above_hull_meV_per_atom": 30, "magnetic_order": "none"}, "notes_on_the_results": {"notes": ["Aligned by the mean electrostatic potential, HSE06's valence-band top lies 0.38 eV below r²SCAN+rVV10's, and its conduction-band bottom 0.26 eV above r²SCAN+rVV10's, whose gap is 0.76 eV with the supercell's settings. Unless it is said below, a deep level stays put while those edges move, so its depth changes by that edge's shift.", "The level (+1/0) is shallow: no deeper state of its electron was found by a search that began in PBEsol, and a hydrogen-like model with a calculated band mass of 0.14 free-electron masses binds it by roughly 0.018 eV.", "At a charge of +1, it has 4 Se at 2.67 Å, where Ag had 4 Se at 2.62 Å.", "These energies put the crystal 30 meV per atom above its competing phases of other formulas, which is within the functional's error, so it is taken as level with them, which narrows the chemical potentials' range or fixes them.", "At a charge of −1 the extra electrons spread widely from each of the search's usual starting structures that settled in PBEsol, whose conduction band lies too low. So four distorted starting structures were relaxed again at a k-point where that band lies 0.35 eV higher. The lowest structure that kept those electrons localised was relaxed in r²SCAN+rVV10 at the usual k-point, and kept them there too.", "With the Fermi level at the valence-band top, the formation energy is 3.24 eV at a charge of −1. By these runs that charge is never stable, and in a larger cell the defect may not keep it.", "With the Fermi level less than 0.43 eV above the valence-band top its energy is below zero, so it would form until it had pushed the Fermi level back."]}, "run_times": {"this_property": ["Our DFT code, r²SCAN single point, 2 runs (8 atoms): 8 s (200 k-points) and 9 s (75 k-points) on 4 vCPUs.", "Our DFT code, r²SCAN single point with band energies, 3 runs (8 atoms): from 7 s (5×5×5 k-mesh, bands at 4 k-points) to 16 s (147 k-points, bands at 71 k-points) on 4 vCPUs, summing to 34 s.", "Our DFT code, HSE06 single point with band energies (8 atoms, 75 k-points, bands at 2 k-points): 79 s on 16 vCPUs (Intel Xeon).", "Our DFT code, r²SCAN DFPT Γ-point phonons, permittivity and Born charges with their ground state (8 atoms, 147 k-points, 8×8×8 k-mesh for the density and further k-points of its own for the field's response): 8.8 min on 4 vCPUs (Intel Xeon Platinum 8259CL).", "pydefect, finite-size charge corrections, 13 runs: 2 to 6 s each on 4 vCPUs (Intel Xeon), summing to 39 s.", "Its runs, timed or not, include those on the perfect crystal, and any on an element, but not those behind its hull of competing phases."]}}